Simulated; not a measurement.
{"formula": "SrGaWO5", "space_group": "C2/c", "property": "refractive index and optical absorption", "method": {"name": "r²SCAN+U by independent particles, moved to HSE06's gap, without excitons, local fields, phonons or spin–orbit coupling", "program": "dft", "known_error": "We have no test on magnets, and in our tests on 54 other crystals with direct gaps over 1.2 eV, it missed the refractive index measured below the gap by 3% on average."}, "notes": ["Those differ slightly, which adds to the error of any difference between the runs, and can by itself fail a check.", "In a magnet one shift for all transitions is crude, and those within an ion's own shell, which colour many such crystals, are missing. If p, d or f levels of W form a band edge, spin–orbit coupling mixes them, which can brighten a weak or forbidden transition, though not one that parity forbids, and can shrink the spread between polarisations.", "Spin–orbit coupling, which is left out, may change the gap and this spectrum.", "The onsets share the error of HSE06's gap. In our one test on a magnet of a 4d or 5d metal HSE06's gap was about 2 eV wider than the measured one, and in 44 magnetic insulators of 3d metals it missed by 0.7 eV on average.", "The remaining notes are on the crystal's structure and ground state.", "The gap in r²SCAN+U may be too narrow, but a U on Mo or W can also open a gap in a crystal that is really a metal.", "The magnetic orders were compared without spin–orbit coupling, which is strong on W, and can change which is lowest.", "r²SCAN+U can choose the wrong magnetic order, or give one to a crystal that really has none.", "A U can give moments to a compound with one d electron that really has none, as it does the metal SrVO₃, and VO₂, whose ions really pair."], "caution": "Some of these results are doubtful; see the notes after them.", "structure": {"cell": {"a": 6.904, "b": 9.228, "c": 7.52, "beta": 114.71}, "sites": [["Sr", "4e", 0, 0.3258, 0.25], ["Ga", "4e", 0, 0.6898, 0.25], ["W", "4a", 0, 0, 0], ["O", "4e", 0, 0.0573, 0.25], ["O", "8f", 0.0937, 0.2046, 0.5949], ["O", "8f", 0.2046, 0.4408, 0.9053]], "relaxed_in": "r²SCAN+U (U = 3 eV on W)", "starting_structure": "a calculated one from the Alexandria database"}, "values": {"refractive_index_at_long_wavelengths": 2.17, "electronic_permittivity": 4.73, "refractive_index_at_589_nm": 1.84, "refractive_index_at_589_nm_by_polarisation": {"at 3° from c": 1.32, "along b": 2.07, "nearly perpendicular to the bc plane": 2.12}, "birefringence_at_long_wavelengths": 0.346, "birefringence_at_589_nm": 0.804, "abbe_number": null, "onset_of_direct_absorption_at_1_per_μm_eV": 1.51, "onset_above_band_gap_eV": 0.23, "onset_of_direct_absorption_at_10_per_μm_eV": 1.61, "direct_absorption_at_589_nm_per_μm": 4.9, "efficiency_of_an_ideal_solar_cell_0.5_μm_thick_by_direct_absorption_percent": 24.2}, "ground_state": {"method": "r²SCAN+U", "program": "dft", "energy_above_hull_meV_per_atom": 64, "magnetic_order": "antiferromagnetic"}, "notes_on_the_results": {"notes": ["Every transition is moved down by 0.11 eV, which makes the least direct gap 1.44 eV, as in HSE06. The band gap in HSE06 is 1.29 eV, and without phonons nothing is absorbed between the two.", "The transition across r²SCAN+U's least direct gap is forbidden or nearly so: its Kane energy 2|p|²/m is under 0.01 eV. No transition at that point up to 3.0 eV higher has a mean Kane energy of 1 eV.", "Some polarisation reaches 1 per μm at 1.50 eV, and at 2.02 eV all of them do, a spread of 0.52 eV. The first polarisation lies at 11° from c and the last perpendicular to the bc plane, 77° apart.", "Up to 8 eV, the mean ε₂, smoothed, has peaks of 3.8 at 1.7 eV and 4.8 at 5.1 eV.", "Light of 589 nm lies above the direct gap, so the index there is the real part of a complex one, which we haven't tested and which can change fast with the wavelength. The mean index rises by 0.1137 from 656 to 486 nm, for an Abbe number of 7.4, which doesn't count, since the crystal absorbs at or near those wavelengths.", "The mean indices, the absorption, its onsets and the efficiency are from n and k averaged over the three principal polarisations, whose permittivities are the eigenvalues of the complex tensor. The electronic permittivity is the mean of those eigenvalues in the static limit, and so needn't be the mean index squared. At 589 nm the three polarisations have indices of 1.32, 2.07 and 2.12, and coefficients 4πk/λ of 11, 2.7 and 1.3 per μm. The onsets that are given for single polarisations are for linear ones, which needn't be these. Where the polarisations differ much, a real film or powder can be far from their mean, depending on its grains' size and orientation.", "Sunlight (AM1.5G) offers 36.1 mA/cm² above the band gap of 1.29 eV, of which a film 500 nm thick on a mirror, with no reflection at its front, absorbs 26.7 by direct transitions. With only the radiative loss of a perfect absorber with that gap, a film's efficiency would be 24.2%.", "HSE06 can hold up moments and open a false gap in a compound of a 4d or 5d metal that is really a metal, as many ruthenates and molybdates are.", "The remaining notes are on the crystal's structure and ground state.", "The lowest calculated mixture of competing phases rests on the fitted energy of W, with which that metal's compounds are usually off by 0.1 eV for each of its atoms, and seldom by over 0.3. Alloys and other metal-rich compounds of W are left out in r²SCAN+U, and one of them might lower the mixture."]}, "run_times": {"this_property": ["HSE06 single point with band energies (32 atoms, 3×3×3 k-mesh, bands at 9 k-points, spin-polarised): 2.7 min on 16 vCPUs (AMD EPYC).", "PBEsol+U single point, 2 runs (32 atoms, 8 k-points, spin-polarised): 19 to 28 s each on 4 vCPUs (AMD EPYC).", "PBEsol+U search for the lowest filling of the orbitals (32 atoms, 8 k-points, spin-polarised, light settings): 2.6 min on 4 vCPUs (AMD EPYC).", "HSE06 single point with band energies (32 atoms, 3×3×3 k-mesh, bands at 9 k-points, spin-polarised): 8.5 min on 32 vCPUs (AMD EPYC).", "r²SCAN+U single point with independent-particle optics, 2 runs (32 atoms, 90 k-points, spin-polarised): 2.2 min (1 k-point for the optics, 85 empty bands) and 44 min (134 empty bands) on 16 vCPUs (AMD EPYC).", "Together these used 18 vCPU-hours."]}}